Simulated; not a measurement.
{"material": "A free film of non-polar orthorhombic (Pbcn) Hf0.5Zr0.5O2 with (111) faces, 2 layers of cations thick, at its crystal's own lattice, bare", "series": ["A free film of Hf0.5Zr0.5O2 with faces that come from the fluorite cube's {111}, 2 layers of cations thick, at its crystal's own lattice, bare. What changes is the phase and its face.", "A free film of non-polar orthorhombic (Pbcn) Hf0.5Zr0.5O2 with (111) faces, at its crystal's own lattice, bare. What changes is the thickness.", "A free film of a compound in the phase non-polar orthorhombic (Pbcn) with (111) faces, 2 layers of cations thick, at its crystal's own lattice, bare. What changes is the compound."], "method": "Plane-wave PAW DFT in VASP 6.6.1, with static nuclei and a 600 eV cutoff, on a neutral periodic film of Hf4Zr4O16 with 14 Å of vacuum and a dipole correction. It was cut from the crystal's r²SCAN+rVV10 structure (indexed on a cell of 4.949, 5.694 and 5.209 Å at 90.0°, 90.0° and 90.0°), with a face of 7.185 × 7.545 Å at 116.9°. Hf and Zr fill alternate planes, which cross the film. Energies are on a 1×2 k-mesh that is shifted off Γ. Levels are on a 2×2 one with Γ, which can miss a band's edge, and so are HSE06's energies, as differences from r²SCAN+rVV10's. One-shot HSE06 is HSE06's energy and levels on r²SCAN+rVV10's orbitals, without self-consistency. There is no vibrational energy, substrate or electrode. The learned potential PET-MAD, with an electrostatic term of ours, relaxed 544 arrangements of a face on 1 cut between the layers of cations, with the inside held, and then 10 whole films. It also relaxed 14 starts made from the forms that like films take at another thickness or strain, in a smaller cell or in a like compound, or from its own with Hf and Zr exchanged. This film comes from such a start. With steps from PET-MAD, r²SCAN+rVV10 relaxed 4 structures, and this is the lowest that keeps the phase. The others ended -0.54, -0.54 and -0.54 eV from it. No larger cell was searched, and no other phase unless this film or a like one fell into it. Every atom was free, with no symmetry. The other functionals' values are single points on that structure and on its crystal's. By our own marks, a film keeps its phase if at most a twentieth of its middle layers' bonds break, as few are new, and as vectors they lie within 0.35 Å of the crystal's on average. A bond that moves by over 1.2 Å counts as broken.", "known_errors": ["r²SCAN+rVV10's bare surface energies, as means over Wulff shapes, against 17 measured on oxides, nearly all by calorimetry on powders: 28% off on average (our mark is 25%), and 7 are too large in size; the changes between them are 79% off (mark 50%), and 37 of 49 go the right way. This missed our marks. The measurements disagree too: monoclinic ZrO2 has 3.45 J/m² by its heat of solution (Radha et al., 2009), and 1.93 by that of adsorbing water (Drazin and Castro, 2015).", "r²SCAN+rVV10's shifts of the outer atoms, against 18 from diffraction on TiO2, Al2O3, MgO and ZnO: 64% off on average (our mark is 40%), and 12 are too large in size; 16 of 18 have the right sign. This missed our marks.", "The crystals' ionisation energies in HSE06, one-shot or self-consistent, against 9 from photoemission on oxides and GaN: 7% off on average (our mark is 10%), and 3 are too large in size; the changes between them are 71% off (mark 50%), and 24 of 27 go the right way. This missed our marks.", "A search with twice the effort, from another seed, found a lower form, by over 0.02 J/m², in 0 of 40 bare films that keep their phase. The largest gain was 0.00 J/m², or 0% of their mean surface energy.", "The records give the forms so found, but a film with no such start may have missed as much.", "In PBEsol, Quantum ESPRESSO's energies for each area differ from VASP's by 1.1% on average, in 82 of our bare films.", "On average over the 306 of our bare Hf0.5Zr0.5O2 films that had both, one-shot HSE06 differs from self-consistent HSE06 by 0.2% in the energy for each area, +0.05 eV (+0.6%) in the ionisation energy and +0.13 eV (+2.4%) in the gap."], "doubts": ["Some of these results are doubtful; see the notes after them."], "thickness_at_the_crystal's_density_nm": 0.61, "r²SCAN+rVV10_phase": "Of the 30 bonds that its middle has as cut, it has broken 0, and it has made 0 new. As vectors they lie 0.26 Å from the crystal's. The coordination there is 4.9. So it keeps its phase. It is only metastable, as another film that was found lies 0.54 eV a cell (68 meV per cation) lower in r²SCAN+rVV10, at the same lattice. Of the 30 bonds that that one's middle has as cut, it has broken 0, and it has made 4 new. As vectors they lie 0.44 Å from the crystal's. The coordination there is 5.4. So it has left its phase, as it was cut.", "energies": {"about": "The film's energy over that of its crystal, for the area of its two faces, so it's their mean.", "surface_energy_J_per_m2": {"r²SCAN+rVV10": 1.563, "r²SCAN": 1.368, "PBEsol": 1.266, "LDA": 1.466, "one-shot HSE06": 1.272, "HSE06": 1.269, "spread_as_percent_of_the_main_value": 19}, "the_compound's_usual_phase": "monoclinic (P2₁/c)", "the_film's_energy_over_that_phase's_crystal_meV_per_cation": {"r²SCAN+rVV10": 1311.2, "r²SCAN": 1140.0, "PBEsol": 1101.2, "LDA": 1301.0, "one-shot HSE06": 1042.3, "HSE06": 1041.6}, "its_own_crystal's_part_of_that_meV_per_cation": {"r²SCAN+rVV10": 131.9, "r²SCAN": 107.4, "PBEsol": 146.2, "LDA": 194.4, "one-shot HSE06": 82.2, "HSE06": 84.1}}, "r²SCAN+rVV10_stress": {"about": "The film's stress beyond its crystal's, as the mean of its two faces. It's positive where a face would shrink, and x is along the cell's first axis.", "surface_stress_N_per_m": {"xx": 2.77, "yy": 2.54, "xy": -1.27}}, "levels_eV": {"the_top's_vacuum_over_the_bottom's": {"r²SCAN+rVV10": 0.21, "r²SCAN": 0.21, "PBEsol": 0.2, "LDA": 0.2, "HSE06": 0.24}, "about_the_edges": "Against the vacuum beside each face. The film's own edges are its last filled and first empty levels, wherever in the film they lie. The crystal's edges are those of the bulk, placed by the mean potential at the middle layers' cations, so they leave out surface states and confinement.", "the_film's_own_edges": {"r²SCAN+rVV10": {"top": {"ionisation_energy": 7.14, "electron_affinity": 2.84}, "bottom": {"ionisation_energy": 6.93, "electron_affinity": 2.63}, "gap": 4.3}, "one-shot HSE06": {"top": {"ionisation_energy": 7.89, "electron_affinity": 2.43}, "bottom": {"ionisation_energy": 7.67, "electron_affinity": 2.22}, "gap": 5.46}, "HSE06": {"top": {"ionisation_energy": 7.85, "electron_affinity": 2.53}, "bottom": {"ionisation_energy": 7.61, "electron_affinity": 2.3}, "gap": 5.31}}, "the_crystal's_edges": {"r²SCAN+rVV10": {"top": {"ionisation_energy": 7.57, "electron_affinity": 2.39}, "bottom": {"ionisation_energy": 7.35, "electron_affinity": 2.17}, "gap": 5.18}, "one-shot HSE06": {"top": {"ionisation_energy": 8.33, "electron_affinity": 1.94}, "bottom": {"ionisation_energy": 8.11, "electron_affinity": 1.72}, "gap": 6.39}, "HSE06": {"top": {"ionisation_energy": 8.32, "electron_affinity": 2.04}, "bottom": {"ionisation_energy": 8.09, "electron_affinity": 1.8}, "gap": 6.28}}}, "r²SCAN+rVV10_structure": {"about": "Coordinations are Hoppe's effective ones, with their weighted bond lengths. An anion's charge is Bader's, with its hydrogens'. A face's anions are those down to 1.2 Å under its outer layer of cations.", "space_group_within_0.05_A": "P1", "its_cut_leaves_two_like_faces": true, "the_crystal": {"coordination": 5.8, "bond_A": 2.089, "bader_charge_e": 2.68, "anions": ["8 O on 3 cations at 2.10 Å, -1.34 e"]}, "layers_of_cations_from_the_top": {"coordination": [4.8, 5.1], "bond_A": [2.054, 2.077], "bader_charge_e": [2.62, 2.62]}, "spacings_between_them_A": [2.974], "their_changes_from_the_crystal's_percent": [-2.0], "each_face's_anions_and_any_foreign_ones_inside": {"top": ["3 O on 2 cations at 1.99 Å, -1.27 e", "5 O on 3 cations at 2.13 Å, -1.34 e"], "bottom": ["2 O on 2 cations at 1.98 Å, -1.27 e", "5 O on 3 cations at 2.14 Å, -1.33 e"]}, "cell_A": [[7.185, 0.0, 0.0], [-3.409, 6.73, 0.0], [0.0, 0.0, 19.2]], "fractional_positions": {"O": "0.4308 0.9078 0.6345; 0.0398 0.9281 0.6220; 0.8956 0.2511 0.6173; 0.4724 0.3249 0.5953; 0.2787 0.5382 0.5650; 0.8629 0.5949 0.5322; 0.6819 0.9069 0.5238; 0.3064 0.9718 0.5121; 0.0858 0.1871 0.4835; 0.6876 0.2297 0.4730; 0.5425 0.5385 0.4507; 0.1521 0.6327 0.4277; 0.9311 0.8271 0.3991; 0.5050 0.9164 0.3749; 0.9358 0.2913 0.3729; 0.3125 0.2084 0.3655", "Zr": "0.1329 0.2038 0.5873; 0.1684 0.7591 0.5829; 0.8359 0.5048 0.4303; 0.7738 0.0138 0.4219", "Hf": "0.6127 0.1374 0.5754; 0.5856 0.6181 0.5496; 0.2321 0.3938 0.4136; 0.2580 0.9482 0.4098"}}, "notes_on_the_results": {"doubts": ["No barrier towards the lower film was calculated, so this one may only rest on a shoulder on the way there."]}, "run_times": ["a crystal's r²SCAN+rVV10 relaxation in VASP, with steps from PET-MAD, 5 runs (12 to 24 atoms): 246 to 776 s each on 16 vCPUs (AMD EPYC, Intel Xeon).", "a search of the faces with the learned potential PET-MAD, 2 runs (24 atoms): 117 to 372 s each on 16 vCPUs (AMD EPYC, Intel Xeon).", "a film's r²SCAN+rVV10 relaxation in VASP, with steps from PET-MAD, 4 runs (24 atoms): 437 to 1,283 s each on 16 vCPUs (AMD EPYC, Intel Xeon).", "relaxations with the learned potential PET-MAD, 3 runs (24 atoms): 40 to 44 s each on 8 vCPUs (Intel Xeon).", "a film's single points in VASP, in r²SCAN+rVV10, r²SCAN, PBEsol and the LDA, with Bader's charges by critic2 (24 atoms): 308 s on 16 vCPUs (AMD EPYC).", "a film's one-shot HSE06 single point in VASP, after one in r²SCAN+rVV10 (24 atoms): 294 s on 16 vCPUs (AMD EPYC).", "a film's HSE06 single point in VASP, after one in r²SCAN+rVV10 (24 atoms): 1,462 s on 16 vCPUs (AMD EPYC).", "a crystal's single points in VASP, in r²SCAN+rVV10, r²SCAN, PBEsol and the LDA, with Bader's charges by critic2 (12 atoms): 237 s on 8 vCPUs (AMD EPYC).", "a crystal's one-shot HSE06 single point in VASP, after one in r²SCAN+rVV10, 3 runs (12 atoms): 189 to 350 s each on 8 vCPUs (AMD EPYC).", "a crystal's HSE06 single point in VASP, after one in r²SCAN+rVV10, 3 runs (12 atoms): 631 to 1,783 s each on 32 vCPUs (AMD EPYC, Intel Xeon).", "a crystal's single points in VASP, in r²SCAN+rVV10, r²SCAN, PBEsol and the LDA, with Bader's charges by critic2, 2 runs (12 atoms): 199 to 322 s each on 16 vCPUs (AMD EPYC, Intel Xeon)."]}